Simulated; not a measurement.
{"formula": "CaAg2TiF8", "space_group": "P2/m", "property": "large polarons", "method": {"name": "r²SCAN, by Fröhlich's model and Feynman's solution of it, from the band masses, the Born charges and the vibrations at Γ", "program": "dft", "known_error": "In our tests on six simple semiconductors and halides, the electrons' coupling lay within 20% of the value that follows from measurements in five (listed by Devreese, arXiv:cond-mat/0004497) and was half of it in CuCl (whose measured phonon we took from memory), and holes, edges of d or f bands and compounds of Pb, Bi or Po weren't tested."}, "notes": ["The remaining notes are on the crystal's structure and ground state.", "r²SCAN puts Cu's and Ag's filled d levels too high, so such a compound's gap is typically 1 to 2 eV too narrow, and can close."], "caution": "Some of these results are doubtful; see the notes after them.", "structure": {"cell": {"a": 4.711, "b": 6.807, "c": 5.661, "beta": 92.89}, "sites": [["Ag", "2i", 0, 0.259, 0], ["Ca", "1g", 0.5, 0, 0.5], ["Ti", "1h", 0.5, 0.5, 0.5], ["F", "2m", 0.1314, 0, 0.2539], ["F", "2n", 0.1768, 0.5, 0.2986], ["F", "4o", 0.3574, 0.2944, 0.6848]], "relaxed_in": "r²SCAN", "starting_structure": "a calculated one from the Alexandria database"}, "values": {"electron_frohlich_coupling": null, "electron_polaron_binding_meV": null, "electron_polaron_mass_m_e": null, "hole_frohlich_coupling": null, "hole_polaron_binding_meV": null, "hole_polaron_mass_m_e": null, "mean_longitudinal_polar_phonon_meV": null}, "ground_state": {"method": "r²SCAN", "program": "dft", "energy_above_hull_meV_per_atom": 81, "magnetic_order": "none"}, "notes_on_the_results": {"notes": ["A vibration at Γ is imaginary, at 62i cm⁻¹, so the crystal would distort. That vibration's kinetic energy is 59% F and 33% Ca. The model can't be solved with that vibration. ε∞, which doesn't depend on the vibrations, is 2.75."]}, "run_times": {"this_property": ["r²SCAN DFPT Γ-point phonons, permittivity and Born charges with their ground state (12 atoms, 80 k-points, further k-points of its own for the field's response): 61 s on 16 vCPUs (Intel Xeon).", "r²SCAN single point with band energies, 2 runs (12 atoms, 48 k-points, bands at 105 k-points): 9 to 12 s each on 16 vCPUs (Intel Xeon).", "r²SCAN single point with band energies, 5 runs (12 atoms, 48 k-points): from 14 s (bands at 10 k-points) to 31 s (bands at 50 k-points) on 4 vCPUs (Intel Xeon), summing to 95 s.", "Together these used 28 vCPU-minutes."]}}